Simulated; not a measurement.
{"formula": "EuNiH3", "space_group": "Pm-3m", "property": "plasma frequency and Fermi velocity", "method": {"name": "r²SCAN", "program": "The DFT code and BoltzTraP2 26.3.1", "known_error": "In our tests on 28 metals, its plasma frequencies missed the measured ones by 13% in the median and were mostly too high, most of all in the magnets Fe and FeSn, at 1.7 and 2.6 times the measured."}, "notes": ["BoltzTraP2 interpolated the bands from 168 irreducible k-points. The sums over the Fermi surface are at 300 K, without spin–orbit coupling. The plasma frequency is Drude's, unscreened. All electrons are taken to have one mean free path λ, which isn't calculated. Correlations that make electrons heavier are left out.", "These are the figures of the magnetic order that is given, and can change much with that order.", "The remaining notes are on the crystal's structure and ground state.", "r²SCAN puts Eu's filled 4f levels too high, which narrows the gap of a compound of divalent Eu or closes it, and its volume can be 5% too small.", "r²SCAN can choose the wrong magnetic order in a metal."], "values": {"plasma_frequency_eV": 4.19, "rms_fermi_velocity_1e5_m_per_s": 4.21, "resistivity_times_mean_free_path_1e-16_ohm_m2": 13.9, "spin_polarisation_of_current_percent": -42}, "structure": {"cell": {"a": 3.606}, "sites": [["Eu", "1a", 0, 0, 0], ["Ni", "1b", 0.5, 0.5, 0.5], ["H", "3c", 0, 0.5, 0.5]], "relaxed_in": "r²SCAN", "starting_structure": "a calculated one from the Open Quantum Materials Database"}, "ground_state": {"method": "r²SCAN", "program": "dft", "energy_above_hull_meV_per_atom": 20, "magnetic_order": "ferromagnetic"}, "notes_on_the_results": {"notes": ["The mean plasma frequency is 2.25 eV for the majority spin and 3.54 eV for the minority spin, which add in squares. In these sums the two spins have 0.27 and 0.09 states per eV and atom, with root-mean-square velocities of 2.62 and 7.07 × 10⁵ m/s. With one relaxation time, the current's spin polarisation is 42%, in favour of the minority spin."]}, "run_times": {"this_property": ["r²SCAN single point with band energies, 3 runs (5 atoms, 2,048 k-points, spin-polarised): from 15 s (bands at 70 k-points) to 27 s (bands at 320 k-points) on 4 vCPUs (AMD EPYC), summing to 60 s.", "BoltzTraP2, band interpolation and Boltzmann transport, 2 runs (5 atoms, 12 bands): 25 s (70 irreducible k-points) and 25 s (168 irreducible k-points) on 4 vCPUs (AMD EPYC).", "Together these used 7.3 vCPU-minutes."]}}